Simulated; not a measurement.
{"formula": "Pt2NiIn", "space_group": "P4/mmm", "property": "plasma frequency and Fermi velocity", "method": {"name": "r²SCAN", "program": "The DFT code and BoltzTraP2 26.3.1", "known_error": "In our tests on 28 metals, its plasma frequencies missed the measured ones by 13% in the median and were mostly too high, most of all in the magnets Fe and FeSn, at 1.7 and 2.6 times the measured."}, "notes": ["BoltzTraP2 interpolated the bands from 765 irreducible k-points. The sums over the Fermi surface are at 300 K, without spin–orbit coupling. The plasma frequency is Drude's, unscreened. All electrons are taken to have one mean free path λ, which isn't calculated. Correlations that make electrons heavier are left out.", "These are the figures of the magnetic order that is given, and can change much with that order.", "The remaining notes are on the crystal's structure and ground state.", "r²SCAN can give a metal moments that are too large, or that the real one lacks, and can choose the wrong order."], "structure": {"cell": {"a": 3.974, "c": 3.842}, "sites": [["Pt", "2e", 0, 0.5, 0.5], ["Ni", "1a", 0, 0, 0], ["In", "1c", 0.5, 0.5, 0]], "relaxed_in": "r²SCAN", "starting_structure": "a calculated one from the Open Quantum Materials Database"}, "values": {"plasma_frequency_eV": 4.72, "rms_fermi_velocity_1e5_m_per_s": 5.1, "resistivity_times_mean_free_path_1e-16_ohm_m2": 12.8, "lowest_plasma_frequency_eV": 4.55, "highest_plasma_frequency_eV": 5.03, "resistivity_times_mean_free_path_along_best_axis_1e-16_ohm_m2": 11.9, "resistivity_times_mean_free_path_along_worst_axis_1e-16_ohm_m2": 13.2, "spin_polarisation_of_current_percent": 10}, "ground_state": {"method": "r²SCAN", "program": "dft", "energy_above_hull_meV_per_atom": 40, "magnetic_order": "ferromagnetic"}, "notes_on_the_results": {"notes": ["The plasma frequency is 4.55 eV in the ab plane and 5.03 along c, with a root mean square of 4.72.", "The resistivity times λ is 13.2 × 10⁻¹⁶ Ω m² in the ab plane and 11.9 along c, with a harmonic mean of 12.8.", "The mean plasma frequency is 3.51 eV for the majority spin and 3.16 eV for the minority spin, which add in squares. In these sums the two spins have 0.12 and 0.38 states per eV and atom, with root-mean-square velocities of 7.79 and 3.90 × 10⁵ m/s. With one relaxation time, the current's spin polarisation is 10%, in favour of the majority spin."]}, "run_times": {"this_property": ["r²SCAN single point with band energies, 5 runs (4 atoms, 3,456 k-points, spin-polarised): from 11 s (bands at 128 k-points) to 19 s (bands at 320 k-points) on 16 vCPUs (AMD EPYC), summing to 75 s.", "BoltzTraP2, band interpolation and Boltzmann transport, 3 runs (4 atoms, 11 bands): from 14 s (128 irreducible k-points) to 27 s (765 irreducible k-points) on 4 vCPUs, summing to 56 s.", "Together these used 24 vCPU-minutes."]}}